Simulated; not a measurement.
{"formula": "FeP2O7", "space_group": "P2_1", "property": "electronic permittivity and Born charges", "method": {"name": "HSE06 perturbation theory, with the ions held, on the structure from r²SCAN+U (U = 2.5 eV on Fe), in its magnetic order", "program": "dft", "known_error": "In our tests of HSE06 on 15 magnetic insulators, beside four in which it gave no value or didn't finish, the electronic permittivity was typically 6% from the measured one, and no crystal's mean error was much over 10%, except in two compounds of Eu, whose values were 20 and 51% too high."}, "notes": ["The indices and the reflectance, at normal incidence, hold well below the gap and above the vibrations, and the polarisability is by Clausius and Mossotti's relation. A single permittivity is a mean over directions, and the single index and the reflectance follow from the mean electronic permittivity. The principal indices are listed lowest first, and the birefringence is their spread.", "Tensors have x along a and y in the plane of a and b, and a Born tensor is that of the atom at its site's listed position, with a row for each direction of the field. An element's sites are numbered in the structure's order.", "The structure's stability wasn't tested in HSE06.", "The remaining notes are on the crystal's structure and ground state.", "In our tests on oxides, the gap in r²SCAN with a U missed measured ones by 0.5 eV on average, and was about as often too wide as too narrow.", "r²SCAN+U can choose the wrong magnetic order, or give one to a crystal that really has none."], "caution": "Some of these results are doubtful; see the notes after them.", "values": {"electronic_permittivity": 6.44, "refractive_index": 2.54, "principal_refractive_indices": [2.064, 2.425, 3.03], "birefringence": 0.966, "reflectance_below_the_gap": 0.189, "electronic_polarisability_Å3_per_formula_unit": 20.9, "electronic_permittivity_tensor": [[4.66, 0, -0.7], [0, 9.18, 0], [-0.7, 0, 5.47]], "born_charges_e": [{"site": "Fe", "mean": 3.41, "tensor": [[6.54, -0.07, 0.77], [2.81, 1.06, -8.27], [-1.91, -5.76, 2.63]]}, {"site": "P1", "mean": 3.33, "tensor": [[0.18, 1.06, 0.89], [3.71, 6.54, 1.75], [0.41, -0.6, 3.26]]}, {"site": "P2", "mean": 2.74, "tensor": [[0.26, 0.82, 0.91], [-1.35, 3.85, -5.17], [2.15, -1.34, 4.11]]}, {"site": "O1", "mean": -0.66, "tensor": [[-0.91, -0.41, -0.18], [-0.16, -1.02, -1.32], [-0.83, -1.03, -0.06]]}, {"site": "O2", "mean": -0.69, "tensor": [[-1.1, -0.12, -0.62], [-0.51, -0.16, -0.35], [-0.24, -0.22, -0.8]]}, {"site": "O3", "mean": -2.18, "tensor": [[-0.56, -0.29, -0.02], [-1.57, -3.13, 2.58], [0.64, 2.35, -2.84]]}, {"site": "O4", "mean": -2.05, "tensor": [[-0.77, -0.8, 0.2], [-0.66, -3.19, 2.93], [0.28, 2.3, -2.19]]}, {"site": "O5", "mean": -1.86, "tensor": [[-0.79, -0.22, -0.92], [-1.64, -2.22, -3.82], [-0.83, -0.17, -2.58]]}, {"site": "O6", "mean": -0.98, "tensor": [[-1.46, -0.22, -0.71], [-0.88, -0.94, -1.09], [0.73, -0.68, -0.55]]}, {"site": "O7", "mean": -1.06, "tensor": [[-1.4, 0.38, -0.32], [-1.45, -0.79, -0.01], [-0.4, 0.34, -0.97]]}]}, "structure": {"cell": {"a": 4.979, "b": 8.231, "c": 6.852, "beta": 104.73}, "sites": [["Fe", "2a", 0.2161, 0, 0.2325], ["P", "2a", 0.2598, 0.7398, 0.6143], ["P", "2a", 0.3719, 0.3139, -0.0002], ["O", "2a", 0.0234, 0.6719, 0.6931], ["O", "2a", 0.1321, 0.4335, 0.966], ["O", "2a", 0.1464, 0.8441, 0.4321], ["O", "2a", 0.2809, 0.14, 0.0094], ["O", "2a", 0.4346, 0.8601, 0.7828], ["O", "2a", 0.4506, 0.6033, 0.583], ["O", "2a", 0.464, 0.8362, 0.1566]], "relaxed_in": "r²SCAN+U (U = 2.5 eV on Fe)", "starting_structure": "a calculated one from the Alexandria database"}, "ground_state": {"method": "r²SCAN+U", "program": "dft", "energy_above_hull_meV_per_atom": 96, "magnetic_order": "antiferromagnetic"}, "notes_on_the_results": {"notes": ["Where the gap without exact exchange is narrow or closed, as it is here, HSE06's electronic permittivity can be far off."]}, "run_times": {"this_property": ["HSE06 single point (20 atoms, 36 k-points, spin-polarised): 13 min on 16 vCPUs (Intel Xeon).", "HSE06 DFPT permittivity and Born charges with their ground state (20 atoms, 36 k-points, further k-points of its own for the field's response, spin-polarised): 7.6 min on 32 vCPUs (Intel Xeon).", "Together these used 7.4 vCPU-hours."]}}